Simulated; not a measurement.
{"formula": "Ag3InSn2", "space_group": "Cmcm", "property": "Bader charges", "method": {"name": "r²SCAN, with Bader's analysis of the density", "program": "our DFT code", "known_error": "In our tests on over 100 crystals, our DFT code's and VASP's mean charges of an element differed by 0.01 e in the median, and by about 0.3 e at most, in perchlorates, where our DFT code's match a calculation with all the electrons."}, "notes": ["A Bader charge is not an oxidation state: in a salt it's usually smaller, and in an alloy it also counts how the atoms share the space.", "Our own script averages the atoms' charges, and gives any maximum of the density on a bond between two like atoms of a non-metal or metalloid to those atoms.", "Electrons between the atoms, as in an electride, count as an atom's unless the density has a maximum there.", "The values leave out spin–orbit coupling.", "The remaining notes are on the crystal's structure and ground state.", "r²SCAN puts grey tin, the reference for Sn, about 0.1 eV per atom too far below white tin, the metal (against the real difference in Mehl et al., arXiv:2010.07168). So a metal's formation energy can be about 0.1 eV too high for each Sn atom, as our fit to measured intermetallics also finds, with a wide scatter. That changes its energy above the hull only where elemental Sn is a competing phase."], "values": {"mean_charges_e": {"Ag": -0.29, "In": 0.38, "Sn": 0.25}, "mean_basin_volumes_Å3": {"Ag": 21.0, "In": 22.4, "Sn": 24.8}}, "structure": {"cell": {"a": 11.33, "b": 8.433, "c": 5.647}, "sites": [["Ag", "4a", 0, 0, 0], ["Ag", "8e", 0.3361, 0, 0], ["In", "4c", 0, 0.294, 0.25], ["Sn", "8g", 0.1673, 0.798, 0.25]], "relaxed_in": "r²SCAN", "starting_structure": "a calculated one from the Alexandria database"}, "ground_state": {"method": "r²SCAN", "program": "our DFT code", "energy_above_hull_meV_per_atom": 96, "magnetic_order": "none"}, "run_times": {"this_property": ["Our DFT code, r²SCAN single point with Bader charges (12 atoms, 336 k-points): 9 s on 16 vCPUs (AMD EPYC)."]}}